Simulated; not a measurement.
{"formula": "BiSbTeSe2", "space_group": "R3m", "property": "the electronic and static permittivities, Born charges and optical vibrations at Γ", "method": {"name": "the dielectric response, starting from the crystal as relaxed in r²SCAN+D3", "program": "our DFT code", "run_in": "r²SCAN+D3", "as_run": ["Our DFT code calculated the response to a field and the vibrations at Γ by perturbation theory in r²SCAN+D3, for the relaxed crystal. The k-mesh may be coarse for the vibrations. It wasn't refined further, since a small error in their forces would change the static permittivity by under 4%."], "by_quantity": ["birefringence: r²SCAN+D3, of the electrons alone, at long wavelengths; in size", "refractive index: r²SCAN+D3, of the electrons alone, at long wavelengths"], "in_general": "Perturbation theory gives the electronic permittivity and, except in most magnets, the Born charges. Where it can't take the ground state's functional, another stands in. Harmonic vibrations give the ions' part. Against measurements, r²SCAN's electronic permittivity was typically 5% off (HSE06's 2%), at worst 31% high or 66% low, and the top frequency 3%. Across 120 crystals, r²SCAN's static permittivity was typically 4% off below 20, and 21% above. Our DFT code gives the electrons' response and force constants. A repeat uses VASP. Our own scripts take slopes where runs give only forces or Berry phases, impose symmetry and sum rules, find the modes, and apply Gonze and Lee's formulas.", "caveats": ["The real crystal has Bi and Sb mixed on one site, and Te and Se on another. This is an ordered model of it, with one element in each plane."]}, "caution": "Some of these results are doubtful; see the notes after them.", "structure": {"cell": {"a": 4.171, "c": 29.808}, "sites": [["Bi", "3a", 0, 0, 0], ["Sb", "3a", 0, 0, 0.2085], ["Te", "3a", 0, 0, 0.8171], ["Se", "3a", 0, 0, 0.3853], ["Se", "3a", 0, 0, 0.6035]], "relaxed_in": "r²SCAN+D3", "starting_structure": "a calculated one, made by putting other elements into a structure from the Materials Project or the Crystallography Open Database and relaxing it with the learned potential PET-OMat"}, "values": {"electronic_permittivity": 21.01, "static_permittivity": 77.0, "refractive_index": 4.584, "birefringence": 1.136, "lowest_optical_vibration_at_Γ_in_cm⁻¹": 42, "highest_vibration_at_Γ_without_the_longitudinal_shift_in_cm⁻¹": 188, "highest_vibration_at_Γ_with_the_longitudinal_shift_in_cm⁻¹": 189}, "notes_on_the_results": {"notes": ["Our DFT code calculated the response to a field and the vibrations at Γ by perturbation theory in r²SCAN+D3, for the relaxed crystal. The k-mesh may be coarse for the vibrations. It wasn't refined further, since a small error in their forces would change the static permittivity by under 4%.", "Electronic permittivity ε∞, with the ions held: 24.32 in the plane of a and b and 14.40 along c, with a mean of 21.01. Well below the gap and above the vibrations, the mean gives a refractive index of 4.584, and the birefringence is 1.136, with the lower index for a field along c. In r²SCAN+D3, whose gaps are usually too narrow, the least direct gap is only 0.60 eV, and spin–orbit coupling is left out, so the index and the figures that follow from it may be far off.", "Born charges in e, as means over directions: Bi +5.90 (principal values +2.89, +7.41 and +7.41), Sb +5.13 (principal values +2.42, +6.49 and +6.49), Te −2.23 (principal values −3.25, −3.25 and −0.18), Se1 −3.83 (principal values −4.94, −4.94 and −1.61), Se2 −4.97 (principal values −5.71, −5.71 and −3.51). For a shift and a field along c they are +2.89, +2.42, −0.18, −1.61 and −3.51.", "Static permittivity, with the ions free and the cell held: 106 in the plane of a and b and 18.7 along c, with a mean of 77.0. Of the 55.9 that the ions add to the mean, 54.4 comes from the vibration at 75 cm⁻¹ (kinetic energy 54% Se, 25% Sb and 17% Bi). The lowest vibration that adds 0.1 or more is at 72 cm⁻¹ (34% Te, 29% Bi, 22% Sb and 15% Se), and adds 0.14. The polar vibrations' mean frequency, weighted by what each adds and taken over inverse squares, is 76 cm⁻¹.", "Optical vibrations at Γ, without the longitudinal shift, in cm⁻¹: 42* (×2), 72*, 75* (×2), 123* (×2), 134* (×2), 143*, 165*, 188*. Those marked * are infrared-active. The lowest one's kinetic energy is 41% Bi, 30% Sb and 23% Te, and the highest one's 50% Sb, 31% Te and 14% Se. With the field that a long polar wave brings, the highest frequency in any direction is 189 cm⁻¹, and that vibration's kinetic energy is 57% Sb, 31% Te and 11% Se."], "on_the_method": {"caveats": ["In r²SCAN+D3, whose gaps are usually too narrow, the least direct gap is only 0.60 eV, and spin–orbit coupling is left out, so the index and the figures that follow from it may be far off."]}}, "run_times": {"this_calculation": ["Our DFT code, r²SCAN+D3 DFPT Γ-point phonons, permittivity and Born charges with their ground state (5 atoms, 338 k-points, 1,728-point k-mesh for the density and further k-points of its own for the field's response): 1.7 min on 16 vCPUs (AMD EPYC)."]}}